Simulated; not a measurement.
{"formula": "Sr3In2Si2", "space_group": "Immm", "property": "optical response and colour of a metal", "method": {"name": "r²SCAN", "program": "dft", "known_error": "In our tests on 21 metals, its reflectance near 633 nm missed the measured one by 4 percentage points in the median, but by 19 to 28 in copper, TiN and AuAl₂, and in an earlier test by 38 in VN."}, "notes": ["The spectrum is that of independent particles, without local fields or spin–orbit coupling. The free electrons' damping isn't calculated, but taken as 0.1 eV. The transitions between bands are smeared by 0.1 eV, and their lifetimes, which would smooth peaks and dips, are left out.", "A reflectance is a flat surface's at normal incidence, and the colour is that of its mirror reflection in daylight. They and ε are means over polarisations. The film is free-standing and has that mean ε, and the sunlight is AM1.5G. The sphere is far smaller than the wavelength, and a value for a range is a mean over photon energy.", "The lowest plasmon is taken as the first energy at which ε₁ rises through zero with an ε₂ under 2, or under 5 if that zero is sharp. The strongest peak of energy loss can lie far higher."], "structure": {"cell": {"a": 4.343, "b": 4.875, "c": 19.949}, "sites": [["Sr", "2a", 0, 0, 0], ["Sr", "4j", 0.5, 0, 0.1869], ["In", "4i", 0, 0, 0.4301], ["Si", "4j", 0.5, 0, 0.3535]], "relaxed_in": "r²SCAN", "starting_structure": "a calculated one from the Alexandria database"}, "values": {"unscreened_plasma_energy_of_free_electrons_eV": 2.41, "least_unscreened_plasma_energy_over_polarisations_eV": 0.91, "polarisation_of_plasmon_and_onset": "along a", "lowest_plasmon_eV": 0.69, "interband_onset_eV": 0.7, "width_of_clear_window_above_plasmon_eV": 0.01, "reflectance_percent": {"450 nm": 45, "550 nm": 43, "633 nm": 40, "650 nm": 40}, "permittivity_at_633_nm": {"ε1": 9.7, "ε2": 13}, "interband_ε2": {"0.5 eV": 6.8, "0.75 eV": 7.9, "1 eV": 11, "1.25 eV": 9.8, "1.5 eV": 11, "2 eV": 12, "3 eV": 14, "5 eV": 5.6}, "colour_CIELAB": {"L*": 71, "a*": -3, "b*": -3, "C*": 4}, "sunlight_absorbed_by_an_opaque_piece_percent": 58, "daylight_through_a_10_nm_film_percent": 28, "width_of_hyperbolic_range_eV": 0.32, "absorption_of_a_small_sphere_in_water_um2_per_um3": {"400 to 700 nm": 12, "700 to 1350 nm": 5.3}, "mean_interband_ε2_from_800_to_2500_nm": 9.4}, "ground_state": {"method": "r²SCAN", "program": "dft", "energy_above_hull_meV_per_atom": 67, "magnetic_order": "none"}, "notes_on_the_results": {"notes": ["The free electrons' plasma energy is 2.41 eV (3.0 along a, 2.7 along b and 0.9 along c). The plasmon is given for light polarised along a, where the crystal conducts best. With the transitions between bands, the lowest plasmon lies at 0.69 eV, where that polarisation's ε₁ rises through zero and ε₂, with the free electrons' part, is 3.7. With such a loss a zero counts only if its width is under a fifth of its energy, and this one's width is 0.12 eV, which depends on the assumed damping. By axis, the lowest plasmons are: 0.69 eV along a, none under 8 eV (a zero at 1.06 eV is too damped) along b and none under 8 eV (a zero at 0.16 eV is too damped) along c.", "Up to 8 eV, the mean ε₂ of the transitions between bands has a local peak of 17 at 2.4 eV. For light polarised along a, the ε₂ of the transitions between bands first reaches 1 at 0.70 eV. It stays under 1 from the plasmon up to 0.70 eV, which is a clear window of 0.01 eV, less than the transitions are smeared by.", "At 633 nm, by axis, ε is 12 + 16i along a, 7.7 + 7.2i along b and 9.1 + 15i along c. Depending on the polarisation, it reflects 45% along a, 31% along b and 43% along c, a contrast of 14 points.", "Between 0.5 and 5 eV, a small sphere of it in water absorbs with its most prominent peak at 1.00 eV, where its cross-section for each volume is 7.9 μm² per μm³ and ε is −1.3 + 4.3i for the polarisation that absorbs most. By 5 eV that cross-section has risen further, to 91. The sphere's plasmon needs ε₁ near −3.5 and a small ε₂.", "From 0.3 eV, the lowest energy that is looked at, to 0.62 eV the crystal is hyperbolic: ε₁ is negative for one polarisation and positive for another, and in both larger in size than ε₂. The loss matters least at 0.40 eV, where ε is −37 + 14i along a, −20 + 23i along b and 23 + 2.2i along c. Its upper end is set by the negative ε₁, and just beyond it ε is −4.2 + 4.3i along a."]}, "run_times": {"this_property": ["r²SCAN single point with independent-particle optics (7 atoms, 320 k-points, 160-point k-mesh for the optics, 106 bands, k·p interpolation between the k-points): 2.2 min on 4 vCPUs (Intel Xeon)."]}}